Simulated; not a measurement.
{"formula": "NbCo2", "space_group": "Fd-3m", "property": "relaxed structure and ground state", "method": {"name": "BEEF-vdW", "program": "VASP 6.6.1", "in_general": "The crystal is relaxed with density functional theory in VASP, a plane-wave PAW code, using BEEF-vdW, a nonlocal van der Waals functional that was trained on molecules, solids and surfaces, with spin. DFT starts from a learned potential's guess (PET-MAD or PET-OMat) where that lies near the starting structure, and from the starting structure too where the guess goes far. A few collinear magnetic orders are tried wherever a moment survives, and the relaxation keeps the starting symmetry unless such an order lowers it. All this is at 0 K, for perfectly ordered crystals, without zero-point energy, spin–orbit coupling or a Hubbard U. VASP gives the energies, forces and stresses, and our own optimiser moves the atoms and the cell, with the stress corrected for the finite cutoff."}, "values": {"volume_Å3_per_atom": 12.85, "density_g_per_cm3": 9.08, "formation_energy_eV_per_atom": -0.103, "band_gap_eV": 0.0, "magnetic_order": "ferromagnetic", "net_spin_moment_μB_per_formula_unit": 0.74, "largest_atomic_spin_moment_μB": 0.42}, "structure": {"origin_choice": 2, "cell": {"a": 6.757}, "sites": [["Nb", "8a", 0.125, 0.125, 0.125], ["Co", "16d", 0.5, 0.5, 0.5]], "relaxed_in": "BEEF-vdW", "starting_structure": "a measured one from the Crystallography Open Database", "before_relaxation": {"space_group": "Fd-3m", "origin_choice": 2, "cell": {"a": 6.774}, "sites": [["Nb", "8a", 0.125, 0.125, 0.125], ["Co", "16d", 0.5, 0.5, 0.5]]}}, "measured": ["Measured at an unlisted temperature: a = 6.774 Å (Pargeter and Hume-Rothery, Journal of the Less-Common Metals 12, 366, 1967; COD 1525052). The relaxed volume is 0.8% smaller."], "notes_on_the_results": {"notes": ["Relaxed NbCo₂: space group Fd-3m, 6 atoms in the primitive cell, 12.85 Å³ per atom, 9.08 g/cm³", "Neighbours: Nb has 12 Co at 2.80 Å and 4 Nb at 2.93 Å. Co has 6 Co at 2.39 Å and 6 Nb at 2.80 Å [icosahedron].", "Formation energy: −0.103 eV per atom, from bcc Nb (space group Im-3m) and ferromagnetic hcp Co (space group P6_3/mmc).", "Magnetism: undecided, since the lowest states are too close to rank with confidence. One has opposed spins and no net moment, and the results here are for another, which is ferromagnetic, with a net moment of 0.74 μB per formula unit (μ₀M = 0.224 T). The moments within atomic spheres, whose radii are about 0.4 of each atom's shortest bond and so grow with it, are Nb −0.05, Co 0.42 μB. DFT often gives a metal weak moments that the real one lacks, so these may not be real.", "This is the lowest state found from seven collinear starts. On the structure relaxed from parallel spins, rougher runs with fewer k-points give the states these energies in meV per Co, by the share of Co–Co pairs that are opposed: parallel, 0; 1/4 at 2.39 Å, +1.3; no moments, +2.4. With the full k-points, and relaxed only where that promised a gain, the best other state lies within 0.1 meV per Co of it.", "Band gap (BEEF-vdW): none, so it is a metal. The density of states at the Fermi level, averaged over about 0.1 eV, is 1.60 per eV per atom. Its spin polarisation is 9%, in favour of the minority spin."]}, "run_times": {"this_calculation": ["VASP, BEEF-vdW single point, 14 runs: from 53 s (6 atoms, 4×4×4 k-mesh, spin-polarised, light settings) to 16 min (12 atoms, 432 k-points, spin-polarised) on 16 vCPUs, summing to 61 min.", "The learned potential PET-OMat, finite-difference Hessian to precondition DFT's relaxation, 2 runs: 7 s (6 atoms) and 9 s (12 atoms) on 4 vCPUs (AMD EPYC).", "VASP, BEEF-vdW relaxation, 2 runs (spin-polarised): 5.3 min (6 atoms, 7×7×7 k-mesh, 3 steps) and 1.7 h (12 atoms, 432 k-points, 5 steps) on 16 vCPUs (AMD EPYC).", "VASP, BEEF-vdW single point with band energies (6 atoms, 864 k-points, bands at 68 k-points, spin-polarised): 4.1 min on 16 vCPUs (AMD EPYC).", "Together these used 46 vCPU-hours."]}}